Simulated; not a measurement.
{"formula": "NiRhPt14", "space_group": "Amm2", "property": "relaxed structure and formation energy", "method": {"name": "r²SCAN", "program": "dft", "known_error": "On magnetic metals in our tests, it missed measured formation enthalpies by 0.08 eV per atom and volumes by 2% on average. Its competing phases and elements may have used any of our builds. Put on one zero, their energies agreed within 0.13 meV per atom in nine of ten, but about one magnetic run in fifty ended in another state."}, "notes": ["A learned potential took the relaxation's first steps, and DFT finished it. No distortion of lower symmetry was looked for, except any that an order of spins or orbitals brings, so the crystal may be unstable against one.", "The values with spin–orbit coupling rest on a further run, with no atom moved and the spins started along c. All the others leave it out.", "The hull is built from a list of measured and predicted phases of these elements, in the same method. Most of those were relaxed by a learned potential and then loosely by DFT, which in a few left the potential's cell as it was.", "In our tests the cohesive energies of 22 transition metals missed by 0.4 eV per atom on average, and a compound carries its elements' errors in proportion.", "The states at the Fermi level are averaged over about 0.1 eV.", "A label such as Pt1 counts that element's sites, in the structure's order.", "The formation energy is relative to ferromagnetic fcc Ni, fcc Rh and fcc Pt.", "Our list of phases has no other structure of this formula, so none was compared.", "The magnetic orders were compared without spin–orbit coupling, which is strong on Rh, and can change which is lowest.", "r²SCAN can give a metal moments that are too large, or that the real one lacks, and can choose the wrong order."], "structure": {"cell": {"a": 9.168, "b": 5.504, "c": 9.554}, "sites": [["Ni", "2a", 0, 0, 0], ["Rh", "2a", 0, 0, 0.4976], ["Pt", "2b", 0.5, 0, 0.1627], ["Pt", "2b", 0.5, 0, 0.6628], ["Pt", "4c", 0.2451, 0, 0.8324], ["Pt", "4c", 0.247, 0, 0.3318], ["Pt", "4d", 0, 0.249, 0.2483], ["Pt", "4e", 0.5, 0.2495, 0.9131], ["Pt", "8f", 0.2428, 0.2491, 0.0801]], "relaxed_in": "r²SCAN", "before_relaxation": {"source": "a calculated one from the Alexandria database", "space_group": "Amm2", "cell": {"a": 9.24, "b": 5.56, "c": 9.624}, "sites": [["Ni", "2a", 0, 0, 0], ["Rh", "2a", 0, 0, 0.4991], ["Pt", "2b", 0.5, 0, 0.1653], ["Pt", "2b", 0.5, 0, 0.6655], ["Pt", "4c", 0.2451, 0, 0.834], ["Pt", "4c", 0.2477, 0, 0.3332], ["Pt", "4d", 0, 0.2493, 0.2501], ["Pt", "4e", 0.5, 0.2495, 0.9158], ["Pt", "8f", 0.2431, 0.2487, 0.0816]]}}, "values": {"formation_energy_eV_per_atom": 0.007, "energy_above_hull_meV_per_atom": 40, "cohesive_energy_eV_per_atom": 5.59, "band_gap_eV": 0.0, "states_at_fermi_level_per_eV_per_atom": 1.39, "unenhanced_sommerfeld_coefficient_mJ_per_K2_per_mol_of_atoms": 3.29, "density_g_per_cm3": 19.93, "volume_Å3_per_atom": 15.07, "magnetic_order": "ferromagnetic", "kind_of_order_is_decided_in_this_method": true, "net_moment_μB_per_formula_unit": 6.56, "formation_energy_with_spin_orbit_eV_per_atom": 0.009, "band_gap_with_spin_orbit_eV": 0.0, "states_at_fermi_level_with_spin_orbit_per_eV_per_atom": 1.45, "dimensions_of_bonding": 3, "is_polar": true, "nearest_neighbours_Å": {"Ni–Pt": 2.72, "Pt–Pt": 2.73, "Rh–Pt": 2.74}, "neighbours": {"Ni": "10 Pt at 2.72 to 2.77 Å and 2 Rh at 2.75 Å [anticuboctahedron]", "Rh": "10 Pt (4 at 2.74, 2 at 2.75 and 4 at 2.76 Å) and 2 Ni at 2.75 Å [anticuboctahedron]", "Pt1, Pt2 and Pt6": "12 Pt at 2.75 to 2.85 Å [anticuboctahedron]", "Pt3": "11 Pt at 2.73 to 2.84 Å and 1 Ni at 2.76 Å [cuboctahedron]", "Pt4": "11 Pt at 2.75 to 2.83 Å and 1 Rh at 2.76 Å [cuboctahedron]", "Pt5": "2 Ni at 2.74 and 2.77 Å, 8 Pt (1 at 2.74, 2 at 2.75 and 5 at 2.76 Å) and 2 Rh at 2.75 and 2.76 Å [anticuboctahedron]", "Pt7": "1 Ni at 2.72 Å, 10 Pt at 2.73 to 2.85 Å and 1 Rh at 2.74 Å [cuboctahedron]"}, "lowest_mixture_of_other_formulas": [{"formula": "NiPt5", "space_group": "Cmmm", "share_of_atoms": 0.375, "formation_energy_eV_per_atom": -0.07, "structure_is_from": "Alexandria"}, {"formula": "RhPt4", "space_group": "I4/m", "share_of_atoms": 0.312, "formation_energy_eV_per_atom": -0.02, "structure_is_from": "Alexandria"}, {"formula": "Pt", "share_of_atoms": 0.312}], "energy_above_that_mixture_meV_per_atom": 40}, "run_times": {"relaxation_and_ground_state": ["The learned potential PET-OMat, first guess at the structure, which DFT may not use (16 atoms): 13 s on 4 vCPUs (Intel Xeon).", "r²SCAN single point, 2 runs (16 atoms): 91 s (180 k-points, light settings) and 1.7 min (48 k-points, spin-polarised) on 4 vCPUs (Intel Xeon).", "r²SCAN single point, 17 runs (spin-polarised): from 48 s (16 atoms, 192 k-points, light settings) to 6.6 min (32 atoms, 96 k-points, light settings) on 16 vCPUs, summing to 39 min.", "r²SCAN relaxation, 3 runs (spin-polarised): from 70 s (16 atoms, 180 k-points, 5 steps) to 5.1 min (16 atoms, 1,008 k-points, 4 steps) on 16 vCPUs (Intel Xeon), summing to 10 min.", "r²SCAN single point, 2 runs (32 atoms, spin-polarised, light settings): 2.7 min (96 k-points) and 6.1 min (90 k-points) on 16 vCPUs.", "r²SCAN single point with band energies (16 atoms, 1,008 k-points, bands at 154 k-points, spin-polarised): 88 s on 16 vCPUs (AMD EPYC).", "r²SCAN single point with density of states (16 atoms, 108 k-points, 864-point k-mesh for the density of states, spin-polarised): 1.8 min on 16 vCPUs (Intel Xeon).", "r²SCAN+SOC single point with density of states (16 atoms, 108 k-points, 864-point k-mesh for the density of states): 3.8 min on 16 vCPUs (Intel Xeon).", "Together these used 18 vCPU-hours."]}}